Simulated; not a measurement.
{"formula": "Ti2PtZn", "space_group": "I4/mmm", "property": "optical response and colour of a metal", "method": {"name": "r²SCAN", "program": "our DFT code", "known_error": "In our tests on 21 metals, its reflectance near 633 nm missed the measured one by 4 percentage points in the median, but by 19 to 28 in copper, TiN and AuAl₂, and in an earlier test by 38 in VN."}, "notes": ["The spectrum is that of independent particles, without local fields or spin–orbit coupling. The free electrons' damping isn't calculated, but taken as 0.1 eV. The transitions between bands are smeared by 0.1 eV, and their lifetimes, which would smooth peaks and dips, are left out.", "A reflectance is a flat surface's at normal incidence, and the colour is that of its mirror reflection in daylight. They and ε are means over polarisations. The film is free-standing and has that mean ε, and the sunlight is AM1.5G. The sphere is far smaller than the wavelength, and a value for a range is a mean over photon energy.", "These are the figures of the magnetic order that is given, and can change much with that order. The plasma energy and colour can be far off if the moments are false.", "The lowest plasmon is taken as the first energy at which ε₁ rises through zero with an ε₂ under 2, or under 5 if that zero is sharp. The strongest peak of energy loss can lie far higher. Over 8 eV ε₁ often grazes zero, so the plasmon can be many eV wide, and another zero could have counted. Its energy hasn't been tested against measurement.", "The remaining notes are on the crystal's structure and ground state.", "r²SCAN can give a metal moments that are too large, or that the real one lacks, and can choose the wrong order."], "structure": {"cell": {"a": 3.949, "c": 7.887}, "sites": [["Ti", "4d", 0, 0.5, 0.25], ["Pt", "2a", 0, 0, 0], ["Zn", "2b", 0, 0, 0.5]], "relaxed_in": "r²SCAN", "starting_structure": "a calculated one from the Open Quantum Materials Database"}, "values": {"unscreened_plasma_energy_of_free_electrons_eV": 5.32, "polarisation_of_plasmon_and_onset": "none, as they are those of the mean ε", "lowest_plasmon_eV": 13.51, "interband_onset_eV": null, "reflectance_percent": {"450 nm": 49, "550 nm": 47, "633 nm": 55, "650 nm": 56}, "permittivity_at_633_nm": {"ε1": -4.1, "ε2": 14}, "interband_ε2": {"0.5 eV": 59, "0.75 eV": 52, "1 eV": 33, "1.25 eV": 25, "1.5 eV": 19, "2 eV": 13, "3 eV": 13, "5 eV": 8.9}, "plasmonic_quality_−ε1/ε2_at_633_nm": 0.29, "colour_CIELAB": {"L*": 75, "a*": 4, "b*": 1, "C*": 4}, "sunlight_absorbed_by_an_opaque_piece_percent": 39, "daylight_through_a_10_nm_film_percent": 31, "width_of_hyperbolic_range_eV": 0.0, "absorption_of_a_small_sphere_in_water_um2_per_um3": {"400 to 700 nm": 18, "700 to 1350 nm": 5.6}, "mean_interband_ε2_from_800_to_2500_nm": 36}, "ground_state": {"method": "r²SCAN", "program": "our DFT code", "energy_above_hull_meV_per_atom": 64, "magnetic_order": "antiferromagnetic"}, "repeats": [{"of": "a metal's optical spectrum", "report": ["Where the record gives no value, any figure that this repeat has for it isn't a value either.", "Optical spectrum by independent particles, in VASP with r²SCAN, on the structure that r²SCAN relaxed in our DFT code, without local fields or spin–orbit coupling. It takes from our DFT code what the highest bands add to ε₁. The free electrons' damping isn't calculated, but taken as 0.1 eV. VASP smears the transitions by 0.25 eV, against 0.1 in our DFT code, so more of the lowest ones' absorption can show at 0.5 eV.", "The free electrons' plasma energy is 5.16 eV (5.1 across c and 5.2 along c). The mean ε₁ first rises through zero at 2.31 eV, but with an ε₂ of 14 that is too damped to count as a plasmon. The lowest zero that is sharp, or has little loss, is the plasmon at 13.54 eV.", "The transitions between bands give a mean ε₂ of 66 at 0.5 eV, 34 at 1 eV, 14 at 2 eV, 13 at 3 eV and 8.7 at 5 eV. It is already over 1 at 0.3 eV, the lowest energy that is looked at, so no onset is given. A clear window, in which it stays under 1 just above the plasmon, is looked for only where the plasmon lies under 5 eV.", "At 633 nm (1.96 eV) the mean ε is −3.1 + 15i, so that −ε₁/ε₂ is 0.21, and a flat surface reflects 54%, as a mean over polarisations.", "It reflects 48% at 450 nm, 49% at 550 nm and 55% at 650 nm. In daylight that is a lightness L* of 76, with a* = 3 (red is positive and green negative) and b* = 2 (yellow is positive and blue negative), for a chroma of 3.", "An opaque piece absorbs 39% of sunlight (AM1.5G), and a free film 10 nm thick, with its ε averaged over directions, would pass 30% of daylight.", "A sphere of it in water, far smaller than the wavelength, has a cross-section for absorption, in μm² for each μm³, of 18 from 400 to 700 nm and 5.7 from 700 to 1350 nm, as means over photon energy. It has no strong, clear peak between 0.5 and 5 eV, but rises to 51 by 5 eV. The sphere's plasmon needs ε₁ near −3.5 and a small ε₂.", "From 800 to 2500 nm the transitions between bands give a mean ε₂ of 37. Within that range their ε₂ is 66 at 0.5 eV, 49 at 0.75 eV, 34 at 1 eV, 25 at 1.25 eV and 20 at 1.5 eV.", "From 2.76 eV to 6.77 eV, ε₁ is negative for one polarisation and positive for another, and that is the widest of several such stretches. But to count as hyperbolic it has to be larger in size than ε₂ in both, and no such range is 0.05 eV wide. Within that stretch it comes nearest at 4.36 eV, where ε is −1.7 + 8.4i across c and 1.5 + 7.2i along c.", "These values are from the mean of the spectra on several k-meshes, whose plasma energies are 5.1, 5.1 and 5.2 eV."]}], "notes_on_the_results": {"notes": ["The free electrons' plasma energy is 5.32 eV (5.3 across c and 5.4 along c). The mean ε₁ first rises through zero at 2.26 eV, but with an ε₂ of 13 that is too damped to count as a plasmon. The lowest zero that is sharp, or has little loss, is the plasmon at 13.51 eV.", "Up to 8 eV, the mean ε₂ of the transitions between bands has a local peak of 9.4 at 6.1 eV. It is already over 1 at 0.3 eV, the lowest energy that is looked at, so no onset is given. A clear window, in which it stays under 1 just above the plasmon, is looked for only where the plasmon lies under 5 eV.", "At 633 nm, depending on the polarisation, it reflects 56% across c and 53% along c, a contrast of 3 points.", "The absorption of a small sphere of it in water has no strong, clear peak between 0.5 and 5 eV, but rises to 50 μm² per μm³ by 5 eV. The sphere's plasmon needs ε₁ near −3.5 and a small ε₂.", "From 3.26 eV to 5.72 eV, ε₁ is negative for one polarisation and positive for another, and that is the widest of several such stretches. But to count as hyperbolic it has to be larger in size than ε₂ in both, and no such range is 0.05 eV wide. Within that stretch it comes nearest at 3.92 eV, where ε is −3.9 + 11i across c and 2.0 + 8.5i along c."]}, "run_times": {"this_property": ["Our DFT code, r²SCAN single point with independent-particle optics (8 atoms, 1,728 k-points, 126 bands, k·p interpolation between the k-points, spin-polarised): 87 s on 16 vCPUs (AMD EPYC)."]}}